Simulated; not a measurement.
{"material": "CoSi on AlGaN₂(0001)", "family": "contacts to nitride semiconductors", "design": {"semiconductor": "AlGaN2", "face": "(0001)", "contact": "CoSi"}, "name": "CoSi on AlGaN₂(0001)", "semiconductor": "AlGaN2", "semiconductor_face": "(0001)", "contact": "CoSi", "contact_structure": "FeSi type", "contact_space_group": "P2_13", "spin": "none, so any magnetic order is left out", "terminating_element": null, "segregated_element": null, "method": "Periodic cells of alternating semiconductor and contact, each with two interfaces and its own orientation of the contact, which takes the strain. The learned potential PET-MAD chose each cell's endings and arrangement. Our DFT code then relaxed all but the semiconductor's middle in r²SCAN (PAW, 480 eV). A barrier joins r²SCAN's Fermi level to the bulk's HSE06 band edges through the electrostatic potential in that middle, with spin–orbit coupling in the valence edge. It is the named face's, and the interface energy is the mean of that face's and the opposite one's. The interface energy is against the bulk semiconductor and the strained contact, whose strain energy is the learned potential's, at the chemical potentials given, which are in the middle of any range that is left free, and against the pure element for any added atoms. That with no reservoir has each cell at the potentials that favour it least, of those that the two crystals allow with the difference between the two mixed elements held as given. A relaxation has settled once its forces are under 0.12 eV/Å and the next step promises under 0.03 eV, or once they are under 0.35 eV/Å and two steps have gained under 0.03 eV.", "check_against_measurements": {"summary": "This method failed its comparison with measurements on such contacts. Against published electron barriers of 13 contacts on GaN and AlN, it was 1.16 eV off (root mean square), though studies of n-type and p-type layers differ by more than that among themselves. Within one study, the difference between two contacts was 1.00 eV off, which is worse than the 0.42 eV of predicting none. AlGaN₂, BN, most compounds and interface energies are unchecked. That comparison came before the search was made to favour stoichiometric faces, and a rerun of most of its cases was still worse than predicting none. The calculated gaps of GaN and AlN are 3.15 and 5.61 eV, against a measured 3.43 (Liu et al., MRS Proceedings) and 6.02 (Physical Review B 82, 075208, 2010). So these values are this method's, and aren't known to be a real contact's.", "properties": {}}, "notes": ["across this face the ordered alloy is a stack of pure planes, and each face is tried with only three of its four endings, so which parent compound's layer the contact meets, and a surplus of up to a plane, needn't be a preference", "on this polar face the barrier is rough, as the potential's slope in the semiconductor's middle is followed in a straight line to the face", "every interface is clean and at 0 K; the search lets the outer 3 to 4 Å of each crystal mix, which for a reactive metal can take up most or all of the contact, as that may be only 11 Å thick", "the search is short and can miss the lowest arrangement, and the barriers have no image lowering or band bending", "the k-mesh is shifted to leave out the zone's centre, so states at a band's very edge aren't sampled; a negative barrier means that the Fermi level lies in the band, and its size is rough", "VASP supplied the band edges' small steps from the k-mesh to the true extrema, and the spin–orbit shift", "the two mixed elements' chemical potentials differ as the energies of formation of AlN and GaN do, or as nearly as the contact allows", "in choosing the cells, any more or less N than a stoichiometric face has was priced at whichever end of the semiconductor's range of chemical potentials favours it least", "AlGaN₂ is an ordered crystal, which stands for the alloy with equal parts", "the search could add or remove outer atoms, so the element that meets the contact needn't be the one that usually ends this face"], "caution": "Some of these results are doubtful; see the notes after them.", "electron_barrier_eV": 0.74, "hole_barrier_eV": 3.45, "hse06_band_gap_eV": 4.18, "interface_energy_J_per_m2": 1.9, "interface_energy_with_no_reservoir_J_per_m2": 2.41, "values_are": "means over the cells", "cells_without_a_result": 0, "barrier_standard_error_eV": 0.93, "barrier_standard_error_is": "from these cells' scatter", "chemical_potentials_against_the_elements_eV": {"Al": -2.6, "Ga": -0.65, "N": -0.65, "Co": -0.49, "Si": -0.49}, "cells": [{"contact_face": "(111)", "contact_strains_percent": [1.5, 1.5], "area_angstrom2": 34.3, "formula": "Al16Co21Ga20N39Si24", "electron_barrier_eV": -0.19, "hole_barrier_eV": 4.38, "interface_energy_J_per_m2": 1.58, "rough_electron_barrier_at_the_opposite_face_eV": 0.69, "k_mesh": [6, 6, 1], "largest_force_eV_per_angstrom": 0.064, "relaxation_settled": true, "thickest_mixed_layer_angstrom": 0.3, "contact_atoms": 45, "contact_atoms_over_3.6_angstrom_from_the_semiconductors": 25, "structure_from_the_learned_potential": {"lattice_angstrom": [[6.291, 0.0, 0.0], [-3.145, 5.448, 0.0], [-1.67, -1.01, 38.757]], "species": ["Co", "Si", "Si", "Si", "Co", "Co", "Co", "Co", "N", "N", "Si", "Si", "Si", "Si", "N", "N", "N", "N", "Ga", "Ga", "Ga", "Ga", "N", "N", "N", "N", "Al", "Al", "Al", "Al", "N", "N", "N", "N", "Ga", "Ga", "Ga", "Ga", "N", "N", "N", "N", "Al", "Al", "Al", "Al", "N", "N", "N", "N", "Ga", "Ga", "Ga", "Ga", "N", "N", "N", "N", "Al", "Al", "Al", "Al", "N", "N", "N", "N", "Ga", "Ga", "Ga", "Ga", "Al", "N", "N", "N", "N", "Al", "Al", "Al", "N", "N", "N", "Ga", "Ga", "Ga", "Ga", "N", "N", "Si", "Co", "Si", "Si", "Si", "Co", "Co", "Co", "Si", "Co", "Si", "Si", "Si", "Co", "Co", "Co", "Si", "Co", "Si", "Si", "Si", "Co", "Co", "Co", "Si", "Co", "Si", "Si", "Si", "Co", "Co", "Co", "Si"], "cartesian_positions_angstrom": [[3.25, 0.078, -15.809], [3.903, 2.213, -15.113], [1.642, 3.983, -15.093], [-1.959, 4.958, -15.042], [5.496, 0.599, -14.508], [1.665, 1.788, -14.485], [-0.292, 3.584, -13.779], [3.268, 3.679, -13.503], [4.736, 0.822, -12.618], [1.627, 1.012, -12.606], [-0.022, 5.413, -12.435], [1.554, 2.798, -12.379], [0.073, 0.027, -12.318], [4.674, 2.567, -12.323], [-0.01, 5.409, -10.595], [1.547, 2.782, -10.552], [4.716, 2.696, -10.539], [0.034, 0.009, -10.516], [3.109, 1.795, -9.877], [-1.563, 4.517, -9.848], [1.578, 4.575, -9.846], [0.013, 1.824, -9.827], [3.137, 1.81, -7.936], [-1.569, 4.532, -7.915], [1.575, 4.549, -7.913], [0.003, 1.818, -7.904], [4.713, 2.719, -7.309], [1.575, 2.73, -7.307], [-3.141, 5.446, -7.303], [-0.002, 5.446, -7.304], [0.001, 0.0, -5.435], [-1.577, 2.722, -5.438], [3.143, 0.001, -5.436], [1.573, 2.726, -5.437], [1.572, 4.542, -4.748], [3.143, 1.817, -4.746], [-1.573, 4.539, -4.748], [-0.001, 1.818, -4.75], [1.573, 4.54, -2.798], [3.145, 1.816, -2.798], [-1.573, 4.54, -2.798], [0.0, 1.816, -2.798], [0.0, 0.0, -2.226], [-1.573, 2.724, -2.226], [3.145, 0.0, -2.226], [1.573, 2.724, -2.226], [0.0, 0.0, -0.334], [-1.573, 2.724, -0.334], [3.145, 0.0, -0.334], [1.573, 2.724, -0.334], [1.573, 4.54, 0.334], [3.145, 1.816, 0.334], [-1.573, 4.54, 0.334], [0.0, 1.816, 0.334], [1.573, 4.54, 2.3], [3.145, 1.816, 2.3], [-1.573, 4.54, 2.3], [0.0, 1.816, 2.3], [0.0, 0.0, 2.872], [-1.573, 2.724, 2.872], [3.145, 0.0, 2.872], [1.573, 2.724, 2.872], [0.01, -0.004, 4.771], [-1.576, 2.736, 4.771], [3.134, -0.004, 4.771], [1.571, 2.725, 4.842], [1.572, 4.583, 5.393], [3.179, 1.796, 5.393], [-1.573, 4.541, 5.463], [-0.037, 1.798, 5.392], [1.573, 2.725, 7.497], [-0.015, 1.812, 7.401], [1.575, 4.557, 7.399], [-1.573, 4.54, 7.431], [3.158, 1.805, 7.401], [-1.578, 2.722, 8.019], [0.003, 5.446, 8.02], [-3.146, 5.454, 8.02], [-1.589, 2.718, 9.885], [0.011, 5.44, 9.886], [-3.146, 5.464, 9.883], [3.344, 1.687, 10.878], [-1.575, 4.542, 10.487], [-0.213, 1.708, 10.872], [1.584, 4.776, 10.873], [1.57, 2.721, 11.09], [-1.574, 4.54, 12.407], [1.567, 2.729, 12.84], [4.716, 0.908, 12.904], [-1.072, 3.085, 13.45], [2.579, 0.255, 13.452], [3.207, 4.832, 13.451], [3.133, 2.643, 14.381], [0.855, 4.122, 14.386], [0.718, 1.412, 14.381], [4.715, 0.907, 15.171], [-1.576, 4.542, 15.436], [2.173, 1.225, 16.12], [-0.033, 2.952, 16.123], [2.566, 3.998, 16.122], [0.007, 0.781, 16.876], [0.666, 5.049, 16.877], [4.032, 2.342, 16.875], [-1.578, 4.542, 17.69], [1.571, 2.724, 17.945], [2.161, 4.87, 18.632], [3.131, 1.138, 18.629], [-0.585, 2.164, 18.631], [0.004, 4.416, 19.365], [3.816, 3.235, 19.369], [0.882, 0.521, 19.375], [1.571, 2.719, 20.204], [4.709, 0.91, 20.437], [-0.99, 3.052, 21.148], [3.13, 4.766, 21.166], [2.556, 0.336, 21.144], [3.153, 2.583, 21.878], [0.672, 1.399, 21.865], [0.875, 4.151, 21.845], [4.686, 0.943, 22.722]]}, "structure_relaxed_in_r2scan": {"lattice_angstrom": [[6.291, 0.0, 0.0], [-3.145, 5.448, 0.0], [-1.593, -0.951, 38.746]], "species": ["Co", "Si", "Si", "Si", "Co", "Co", "Co", "Co", "N", "N", "Si", "Si", "Si", "Si", "N", "N", "N", "N", "Ga", "Ga", "Ga", "Ga", "N", "N", "N", "N", "Al", "Al", "Al", "Al", "N", "N", "N", "N", "Ga", "Ga", "Ga", "Ga", "N", "N", "N", "N", "Al", "Al", "Al", "Al", "N", "N", "N", "N", "Ga", "Ga", "Ga", "Ga", "N", "N", "N", "N", "Al", "Al", "Al", "Al", "N", "N", "N", "N", "Ga", "Ga", "Ga", "Ga", "Al", "N", "N", "N", "N", "Al", "Al", "Al", "N", "N", "N", "Ga", "Ga", "Ga", "Ga", "N", "N", "Si", "Co", "Si", "Si", "Si", "Co", "Co", "Co", "Si", "Co", "Si", "Si", "Si", "Co", "Co", "Co", "Si", "Co", "Si", "Si", "Si", "Co", "Co", "Co", "Si", "Co", "Si", "Si", "Si", "Co", "Co", "Co", "Si"], "cartesian_positions_angstrom": [[3.192, -0.008, -15.816], [3.854, 2.184, -15.128], [1.628, 3.913, -15.134], [-2.017, 4.879, -15.076], [5.437, 0.53, -14.517], [1.604, 1.74, -14.474], [-0.178, 3.629, -13.656], [3.233, 3.653, -13.481], [4.752, 0.855, -12.583], [1.606, 0.996, -12.577], [-0.007, 5.444, -12.423], [1.548, 2.785, -12.366], [0.06, 0.016, -12.326], [4.702, 2.613, -12.331], [0.0, 5.438, -10.543], [1.552, 2.774, -10.497], [4.725, 2.707, -10.492], [0.036, 0.014, -10.478], [3.12, 1.817, -9.88], [-1.554, 4.528, -9.858], [1.584, 4.577, -9.857], [0.015, 1.827, -9.829], [3.142, 1.819, -7.901], [-1.565, 4.54, -7.888], [1.578, 4.554, -7.886], [0.005, 1.823, -7.87], [4.717, 2.725, -7.32], [1.577, 2.736, -7.32], [-3.138, 5.452, -7.317], [0.003, 5.454, -7.319], [0.004, 0.002, -5.419], [-1.574, 2.726, -5.421], [3.147, 0.004, -5.42], [1.576, 2.73, -5.42], [1.575, 4.545, -4.764], [3.146, 1.819, -4.762], [-1.57, 4.541, -4.763], [0.002, 1.819, -4.766], [1.573, 4.54, -2.798], [3.145, 1.816, -2.798], [-1.573, 4.54, -2.798], [0.0, 1.816, -2.798], [0.0, 0.0, -2.226], [-1.573, 2.724, -2.226], [3.145, 0.0, -2.226], [1.573, 2.724, -2.226], [0.0, 0.0, -0.334], [-1.573, 2.724, -0.334], [3.145, 0.0, -0.334], [1.573, 2.724, -0.334], [1.573, 4.54, 0.334], [3.145, 1.816, 0.334], [-1.573, 4.54, 0.334], [0.0, 1.816, 0.334], [1.573, 4.54, 2.3], [3.145, 1.816, 2.3], [-1.573, 4.54, 2.3], [0.0, 1.816, 2.3], [0.0, 0.0, 2.872], [-1.573, 2.724, 2.872], [3.145, 0.0, 2.872], [1.573, 2.724, 2.872], [0.004, -0.002, 4.764], [-1.574, 2.729, 4.764], [3.141, -0.004, 4.764], [1.572, 2.724, 4.788], [1.574, 4.561, 5.418], [3.162, 1.804, 5.418], [-1.573, 4.54, 5.462], [-0.019, 1.806, 5.418], [1.572, 2.724, 7.684], [-0.008, 1.816, 7.399], [1.576, 4.545, 7.399], [-1.574, 4.54, 7.401], [3.147, 1.809, 7.399], [-1.579, 2.73, 8.044], [-0.004, 5.44, 8.044], [-3.138, 5.449, 8.044], [-1.593, 2.723, 9.88], [0.007, 5.431, 9.88], [-3.138, 5.463, 9.88], [3.358, 1.678, 10.928], [-1.574, 4.539, 10.51], [-0.228, 1.698, 10.928], [1.582, 4.793, 10.928], [1.57, 2.723, 11.082], [-1.575, 4.538, 12.415], [1.57, 2.723, 12.86], [4.715, 0.906, 12.85], [-1.052, 3.098, 13.51], [2.555, 0.265, 13.509], [3.206, 4.805, 13.509], [3.158, 2.602, 14.348], [0.88, 4.158, 14.348], [0.671, 1.408, 14.347], [4.715, 0.906, 15.159], [-1.575, 4.539, 15.406], [2.157, 1.224, 16.121], [-0.023, 2.96, 16.122], [2.573, 3.981, 16.123], [0.005, 0.77, 16.847], [0.662, 5.05, 16.848], [4.039, 2.342, 16.846], [-1.576, 4.541, 17.681], [1.568, 2.72, 17.909], [2.163, 4.87, 18.616], [3.134, 1.135, 18.615], [-0.588, 2.156, 18.613], [0.01, 4.395, 19.354], [3.803, 3.239, 19.344], [0.898, 0.534, 19.363], [1.568, 2.716, 20.179], [4.712, 0.907, 20.408], [-0.992, 3.049, 21.121], [3.133, 4.758, 21.137], [2.56, 0.338, 21.118], [3.156, 2.575, 21.842], [0.666, 1.384, 21.862], [0.88, 4.163, 21.833], [4.672, 0.954, 22.712]]}}, {"contact_face": "(111)", "contact_strains_percent": [1.5, 1.5], "area_angstrom2": 34.3, "formula": "Al16Co20Ga20N36Si22", "electron_barrier_eV": 1.67, "hole_barrier_eV": 2.51, "interface_energy_J_per_m2": 2.21, "rough_electron_barrier_at_the_opposite_face_eV": 1.27, "k_mesh": [6, 6, 1], "largest_force_eV_per_angstrom": 0.106, "relaxation_settled": true, "thickest_mixed_layer_angstrom": 0.0, "contact_atoms": 42, "contact_atoms_over_3.6_angstrom_from_the_semiconductors": 31, "structure_from_the_learned_potential": {"lattice_angstrom": [[6.291, 0.0, 0.0], [-3.145, 5.448, 0.0], [2.86, 0.164, 37.385]], "species": ["Co", "Si", "Si", "Si", "Co", "Co", "Co", "Si", "Si", "Si", "N", "N", "N", "N", "Ga", "Ga", "Ga", "Ga", "N", "N", "N", "N", "Al", "Al", "Al", "Al", "N", "N", "N", "N", "Ga", "Ga", "Ga", "Ga", "N", "N", "N", "N", "Al", "Al", "Al", "Al", "N", "N", "N", "N", "Ga", "Ga", "Ga", "Ga", "N", "N", "N", "N", "Al", "Al", "Al", "Al", "N", "N", "N", "N", "Ga", "Ga", "Ga", "Ga", "N", "N", "N", "N", "Al", "Al", "Al", "Al", "N", "N", "N", "N", "Ga", "Ga", "Ga", "Ga", "Co", "Si", "Si", "Si", "Co", "Co", "Co", "Si", "Co", "Si", "Si", "Si", "Co", "Co", "Co", "Si", "Co", "Si", "Si", "Si", "Co", "Co", "Co", "Si", "Co", "Si", "Si", "Si", "Co", "Co", "Co", "Si"], "cartesian_positions_angstrom": [[-1.293, 4.38, -15.267], [4.43, 2.211, -14.544], [0.85, 4.928, -14.452], [0.299, 0.431, -14.371], [2.529, 1.171, -13.848], [0.246, 2.654, -13.854], [2.777, 3.753, -13.837], [-1.599, 3.304, -12.368], [1.729, 2.597, -12.277], [-0.52, 5.297, -12.183], [4.694, 2.746, -10.625], [1.595, 2.7, -10.555], [-0.0, 5.432, -10.52], [0.018, 0.003, -10.439], [-0.027, 1.779, -9.907], [1.633, 4.563, -9.888], [3.19, 1.807, -9.848], [-1.638, 4.548, -9.776], [-0.008, 1.839, -7.928], [3.154, 1.813, -7.919], [1.56, 4.529, -7.921], [-1.563, 4.529, -7.859], [6.28, 0.009, -7.336], [1.563, 2.727, -7.322], [0.009, 5.438, -7.302], [-1.563, 2.721, -7.289], [-0.005, 0.004, -5.445], [-1.576, 2.721, -5.418], [3.147, 0.003, -5.427], [1.574, 2.722, -5.44], [1.575, 4.54, -4.755], [3.142, 1.816, -4.749], [-1.577, 4.544, -4.757], [0.001, 1.815, -4.753], [1.573, 4.54, -2.798], [3.145, 1.816, -2.798], [-1.573, 4.54, -2.798], [0.0, 1.816, -2.798], [0.0, 0.0, -2.226], [-1.573, 2.724, -2.226], [3.145, 0.0, -2.226], [1.573, 2.724, -2.226], [0.0, 0.0, -0.334], [-1.573, 2.724, -0.334], [3.145, 0.0, -0.334], [1.573, 2.724, -0.334], [1.573, 4.54, 0.334], [3.145, 1.816, 0.334], [-1.573, 4.54, 0.334], [0.0, 1.816, 0.334], [1.573, 4.54, 2.3], [3.145, 1.816, 2.3], [-1.573, 4.54, 2.3], [0.0, 1.816, 2.3], [0.0, 0.0, 2.872], [-1.573, 2.724, 2.872], [3.145, 0.0, 2.872], [1.573, 2.724, 2.872], [-0.001, 0.001, 4.773], [-1.574, 2.725, 4.769], [3.144, 0.001, 4.773], [1.571, 2.725, 4.773], [1.572, 4.541, 5.422], [3.146, 1.818, 5.422], [-1.574, 4.539, 5.422], [-0.003, 1.818, 5.422], [1.573, 4.541, 7.398], [-0.005, 1.82, 7.402], [-1.573, 4.535, 7.402], [3.152, 1.819, 7.401], [1.573, 2.723, 7.942], [0.002, 0.002, 7.943], [3.144, 0.002, 7.943], [-1.572, 2.725, 7.968], [1.572, 2.717, 9.844], [0.006, 0.008, 9.845], [3.135, 0.004, 9.846], [-1.575, 2.726, 9.906], [3.108, 1.806, 10.53], [-1.568, 4.579, 10.533], [0.026, 1.794, 10.531], [1.571, 4.541, 10.527], [4.712, 2.721, 12.161], [3.155, 4.311, 12.838], [0.573, 3.276, 12.841], [4.112, 0.585, 12.842], [-0.896, 4.909, 13.57], [-0.028, 1.041, 13.574], [2.476, 2.221, 13.571], [4.71, 2.723, 14.386], [1.567, 4.538, 14.672], [3.134, 0.679, 15.3], [-2.56, 5.11, 15.3], [0.978, 2.379, 15.302], [-0.68, 4.022, 16.088], [3.134, 2.85, 16.088], [5.387, 1.29, 16.09], [1.564, 4.54, 16.912], [1.566, 0.904, 17.147], [0.007, 2.493, 17.834], [3.721, 1.462, 17.835], [-2.176, 4.21, 17.832], [5.612, 0.391, 18.594], [-0.015, 4.669, 18.591], [2.242, 3.105, 18.584], [1.567, 0.898, 19.418], [4.715, 2.722, 19.609], [3.142, 4.308, 20.358], [0.577, 3.297, 20.357], [4.12, 0.574, 20.376], [2.464, 2.21, 21.066], [-0.007, 1.024, 21.097], [-0.903, 4.923, 21.108], [4.687, 2.732, 21.843]]}, "structure_relaxed_in_r2scan": {"lattice_angstrom": [[6.291, 0.0, 0.0], [-3.145, 5.448, 0.0], [2.877, 0.16, 37.354]], "species": ["Co", "Si", "Si", "Si", "Co", "Co", "Co", "Si", "Si", "Si", "N", "N", "N", "N", "Ga", "Ga", "Ga", "Ga", "N", "N", "N", "N", "Al", "Al", "Al", "Al", "N", "N", "N", "N", "Ga", "Ga", "Ga", "Ga", "N", "N", "N", "N", "Al", "Al", "Al", "Al", "N", "N", "N", "N", "Ga", "Ga", "Ga", "Ga", "N", "N", "N", "N", "Al", "Al", "Al", "Al", "N", "N", "N", "N", "Ga", "Ga", "Ga", "Ga", "N", "N", "N", "N", "Al", "Al", "Al", "Al", "N", "N", "N", "N", "Ga", "Ga", "Ga", "Ga", "Co", "Si", "Si", "Si", "Co", "Co", "Co", "Si", "Co", "Si", "Si", "Si", "Co", "Co", "Co", "Si", "Co", "Si", "Si", "Si", "Co", "Co", "Co", "Si", "Co", "Si", "Si", "Si", "Co", "Co", "Co", "Si"], "cartesian_positions_angstrom": [[-1.3, 4.385, -15.272], [4.406, 2.244, -14.544], [0.817, 4.904, -14.453], [0.302, 0.424, -14.37], [2.517, 1.174, -13.844], [0.217, 2.642, -13.841], [2.774, 3.762, -13.802], [-1.601, 3.305, -12.36], [1.712, 2.595, -12.28], [-0.512, 5.305, -12.188], [4.698, 2.749, -10.598], [1.599, 2.695, -10.537], [-0.001, 5.429, -10.504], [0.023, 0.005, -10.398], [-0.029, 1.784, -9.906], [1.632, 4.558, -9.886], [3.192, 1.806, -9.843], [-1.628, 4.544, -9.77], [-0.007, 1.843, -7.91], [3.155, 1.814, -7.906], [1.56, 4.528, -7.905], [-1.56, 4.53, -7.842], [6.281, 0.011, -7.348], [1.564, 2.727, -7.319], [0.01, 5.438, -7.301], [-1.562, 2.722, -7.288], [-0.003, 0.004, -5.442], [-1.574, 2.721, -5.41], [3.149, 0.003, -5.418], [1.576, 2.722, -5.428], [1.578, 4.54, -4.76], [3.144, 1.816, -4.751], [-1.577, 4.544, -4.762], [0.002, 1.813, -4.757], [1.573, 4.54, -2.798], [3.145, 1.816, -2.798], [-1.573, 4.54, -2.798], [0.0, 1.816, -2.798], [0.0, 0.0, -2.226], [-1.573, 2.724, -2.226], [3.145, 0.0, -2.226], [1.573, 2.724, -2.226], [0.0, 0.0, -0.334], [-1.573, 2.724, -0.334], [3.145, 0.0, -0.334], [1.573, 2.724, -0.334], [1.573, 4.54, 0.334], [3.145, 1.816, 0.334], [-1.573, 4.54, 0.334], [0.0, 1.816, 0.334], [1.573, 4.54, 2.3], [3.145, 1.816, 2.3], [-1.573, 4.54, 2.3], [0.0, 1.816, 2.3], [0.0, 0.0, 2.872], [-1.573, 2.724, 2.872], [3.145, 0.0, 2.872], [1.573, 2.724, 2.872], [-0.002, -0.0, 4.766], [-1.574, 2.724, 4.762], [3.144, 0.0, 4.766], [1.571, 2.725, 4.766], [1.571, 4.54, 5.43], [3.145, 1.817, 5.426], [-1.574, 4.539, 5.426], [-0.003, 1.817, 5.426], [1.569, 4.54, 7.395], [-0.006, 1.817, 7.388], [-1.576, 4.538, 7.388], [3.144, 1.818, 7.388], [1.568, 2.721, 7.962], [-0.0, 0.001, 7.962], [3.14, 0.003, 7.962], [-1.576, 2.724, 7.966], [1.563, 2.713, 9.854], [0.007, 0.003, 9.854], [3.134, 0.009, 9.854], [-1.578, 2.725, 9.863], [3.109, 1.816, 10.562], [-1.562, 4.568, 10.564], [0.01, 1.79, 10.564], [1.568, 4.54, 10.57], [4.708, 2.724, 12.161], [3.139, 4.293, 12.849], [0.558, 3.294, 12.853], [4.13, 0.585, 12.852], [-0.911, 4.916, 13.528], [-0.021, 1.046, 13.529], [2.473, 2.21, 13.531], [4.706, 2.724, 14.378], [1.561, 4.54, 14.66], [3.115, 0.68, 15.286], [-2.558, 5.124, 15.284], [0.981, 2.366, 15.286], [-0.678, 4.023, 16.063], [3.127, 2.86, 16.065], [5.376, 1.287, 16.065], [1.561, 4.542, 16.899], [1.56, 0.907, 17.117], [-0.004, 2.495, 17.809], [3.718, 1.466, 17.812], [-2.179, 4.208, 17.808], [5.621, 0.392, 18.582], [-0.024, 4.685, 18.572], [2.23, 3.097, 18.568], [1.565, 0.899, 19.396], [4.707, 2.724, 19.59], [3.14, 4.311, 20.326], [0.569, 3.301, 20.321], [4.113, 0.574, 20.349], [2.46, 2.212, 21.055], [-0.007, 1.04, 21.095], [-0.916, 4.92, 21.106], [4.682, 2.734, 21.829]]}}], "notes_on_the_results": {"notes": ["in cell 1 the two interfaces together hold much more N than the semiconductor's formula gives, as the search could add and remove atoms; a real contact with less N to draw on could have another barrier", "at electron barriers under 0.21 eV the Fermi level is inside r²SCAN's own conduction band, whose electrons may hold the barrier up", "the search could add or remove atoms at the chemical potentials given, as if from a reservoir, and the interface energy includes what that gained; had the two crystals been their only source, with pure elements left over or the alloy's proportions shifted, the same cells would give 2.41 J/m², or less if those elements reacted in turn"]}, "run_times": ["structure search with the learned potential PET-MAD, 2 runs (114 to 120 atoms): 605 to 628 s each on 16 vCPUs (AMD EPYC).", "r²SCAN relaxation in our DFT code, 2 runs (114 to 120 atoms): 274 to 398 s each on 16 vCPUs (AMD EPYC, Intel Xeon).", "r²SCAN single point in our DFT code (120 atoms): 835 s on 16 vCPUs (AMD EPYC).", "r²SCAN single point in our DFT code (114 atoms): 118 s on 16 vCPUs (AMD EPYC)."]}